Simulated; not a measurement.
{"formula": "HfTaNi4", "space_group": "Imma", "property": "optical response and colour of a metal", "method": {"name": "r²SCAN", "program": "dft", "known_error": "In our tests on 21 metals, its reflectance near 633 nm missed the measured one by 4 percentage points in the median, but by 19 to 28 in copper, TiN and AuAl₂, and in an earlier test by 38 in VN."}, "notes": ["The spectrum is that of independent particles, without local fields or spin–orbit coupling. The free electrons' damping isn't calculated, but taken as 0.1 eV. The transitions between bands are smeared by 0.1 eV, and their lifetimes, which would smooth peaks and dips, are left out.", "A reflectance is a flat surface's at normal incidence, and the colour is that of its mirror reflection in daylight. They and ε are means over polarisations. The film is free-standing and has that mean ε, and the sunlight is AM1.5G. The sphere is far smaller than the wavelength, and a value for a range is a mean over photon energy. The dip is the lowest clear local minimum from 390 to 750 nm, and its place is only rough.", "The lowest plasmon is taken as the first energy at which ε₁ rises through zero with an ε₂ under 2, or under 5 if that zero is sharp. The strongest peak of energy loss can lie far higher. Over 8 eV ε₁ often grazes zero, so the plasmon can be many eV wide, and another zero could have counted. Its energy hasn't been tested against measurement."], "values": {"unscreened_plasma_energy_of_free_electrons_eV": 3.98, "least_unscreened_plasma_energy_over_polarisations_eV": 2.97, "polarisation_of_plasmon_and_onset": "along a", "lowest_plasmon_eV": 12.08, "interband_onset_eV": null, "reflectance_percent": {"450 nm": 53, "550 nm": 44, "633 nm": 42, "650 nm": 42}, "permittivity_at_633_nm": {"ε1": 12, "ε2": 13}, "dip_in_reflectance": {"wavelength_nm": 660, "reflectance_percent": 42}, "interband_ε2": {"0.5 eV": 37, "0.75 eV": 28, "1 eV": 14, "1.25 eV": 12, "1.5 eV": 13, "2 eV": 13, "3 eV": 29, "5 eV": 13}, "colour_CIELAB": {"L*": 72, "a*": 1, "b*": -9, "C*": 9}, "sunlight_absorbed_by_an_opaque_piece_percent": 50, "daylight_through_a_10_nm_film_percent": 27, "width_of_hyperbolic_range_eV": 0.0, "absorption_of_a_small_sphere_in_water_um2_per_um3": {"400 to 700 nm": 7.0, "700 to 1350 nm": 6.6}, "mean_interband_ε2_from_800_to_2500_nm": 19}, "structure": {"cell": {"a": 4.489, "b": 7.938, "c": 9.02}, "sites": [["Hf", "4e", 0, 0.25, 0.1246], ["Ta", "4e", 0, 0.25, 0.6242], ["Ni", "8h", 0, 0.0817, 0.3818], ["Ni", "8h", 0, 0.0864, 0.8658]], "relaxed_in": "r²SCAN", "starting_structure": "a calculated one from the Alexandria database"}, "ground_state": {"method": "r²SCAN", "program": "dft", "energy_above_hull_meV_per_atom": 65, "magnetic_order": "none"}, "notes_on_the_results": {"notes": ["The free electrons' plasma energy is 3.98 eV (4.5 along a, 3.0 along b and 4.3 along c). The plasmon is given for light polarised along a, where the crystal conducts best. That polarisation's ε₁ first rises through zero at 1.26 eV, but with an ε₂ of 12 that is too damped to count as a plasmon. The lowest zero that is sharp, or has little loss, is the plasmon at 12.08 eV.", "Up to 8 eV, the mean ε₂ of the transitions between bands has a local peak of 29 at 3.0 eV. For light polarised along a, the ε₂ of the transitions between bands is already over 1 at 0.3 eV, the lowest energy that is looked at, so no onset is given. A clear window, in which it stays under 1 just above the plasmon, is looked for only where the plasmon lies under 5 eV.", "At 633 nm, depending on the polarisation, it reflects 41% along a, 43% along b and 42% along c, a contrast of 2 points.", "Between 0.5 and 5 eV, a small sphere of it in water absorbs with its most prominent peak at 1.24 eV, where its cross-section for each volume is 8.1 μm² per μm³ and ε is −0.88 + 12i for the polarisation that absorbs most. By 5 eV that cross-section has risen further, to 40. The sphere's plasmon needs ε₁ near −3.5 and a small ε₂.", "From 0.74 eV to 1.26 eV, ε₁ is negative for one polarisation and positive for another, and that is the widest of several such stretches. But to count as hyperbolic it has to be larger in size than ε₂ in both, and no such range is 0.05 eV wide. Within that stretch it comes nearest at 1.03 eV, where ε is −12 + 15i along a, 12 + 15i along b and −12 + 16i along c."]}, "run_times": {"this_property": ["r²SCAN single point with independent-particle optics (12 atoms, 360 k-points, 223 bands, k·p interpolation between the k-points): 6.2 min on 4 vCPUs (Intel Xeon)."]}}